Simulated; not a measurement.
{"formula": "Sr6Cr9O2S22", "space_group": "R-3", "property": "lattice thermal conductivity", "of": {"temperature_K": 300}, "method": {"name": "the phonons' Boltzmann equation with three-phonon, four-phonon and isotope scattering but none by electrons or spins, and wave-like tunnelling between branches, on forces from r²SCAN", "program": "The DFT code, phono3py 4.13 and FourPhonon 1.3, with our own scripts for the force constants", "known_error": "In our test on six metals, against the lattice's part in published calculations that have the electrons' scattering, three came within 15% and three were about 2 to 4 times too high, and four carbides and nitrides that we checked for their high values were 4 to 9 times too high."}, "notes": ["The crystal is taken as perfectly ordered, and any mixing of its elements on one kind of site, as in a solid solution, would usually lower the conductivity, and greatly if their masses differ widely.", "The conductivity is a mean over directions, for the perfect lattice as it is at 0 K, whether or not that survives to this temperature.", "The force constants were fitted to the forces in 46 randomly displaced supercells, without the long-range forces of Born charges, which need a gap.", "The forces are those of the ferromagnetic state that was calculated, at 0 K. Heat that the spins carry is left out, and so is their scattering of phonons. That scattering would lower the lattice's part, above all where the spins are disordered.", "In r²SCAN the crystal has no gap, or one of under 0.1 eV. Heat that electrons carry, which is most of a good metal's, is left out, and so is their scattering of phonons. In our test, InAs, InSb and black phosphorus, whose calculated gaps are under 0.1 eV, came within 13% of their measured conductivities. Cu, TiC and θ-TaN came within 15% of the lattice's part in published calculations that have that scattering, but W was 4 times as high. Al was about 2 to 3.5 times as high as published even without it. TiN, HfN, TaC and NbC, which were checked for their high values, were 4 to 9 times as high as published lattice parts.", "The strongest bonds set the cubic forces' share, which says little of a loosely held atom.", "The carriers' medians are weighted by the heat that each mode carries, and that of the free path needn't be the product of the other two. These medians follow whichever modes still carry the heat, so more scattering can raise them.", "Branches are counted from the lowest at each wavevector.", "The phonons' mesh has 225 wavevectors, and a listed mode's share of the heat is that of all its equivalent wavevectors together. The modes nearest Γ also stand for the longer waves that the mesh misses, so their shares, and those of the lowest frequencies, depend on the mesh.", "Tunnelling between branches is in the conductivity, and is left out of the shares of the heat and of the medians.", "An element's sites are numbered in the order in which the structure lists them.", "The heat capacity and the diffusivity too are the vibrations' alone.", "The supercells' electrons are smeared by 0.2 eV, which weakens any anomaly that comes from the Fermi surface.", "Wavevectors q are in the reciprocal axes of the conventional cell.", "The remaining notes are on the crystal's structure and ground state.", "Without a U, r²SCAN can turn an insulating sulfide or selenide with moments into a metal, as r²SCAN did GaV₄S₈ in our tests, though most such metals had no gap in HSE06 either.", "r²SCAN can give a metal moments that are too large, or that the real one lacks, and can choose the wrong order."], "caution": "The crystal's structure or ground state is in some doubt; see the notes after the results.", "structure": {"cell": {"a": 8.997, "c": 34.511}, "sites": [["Sr", "18f", 0.0285, 0.4011, 0.8887], ["Cr", "3a", 0, 0, 0], ["Cr", "6c", 0, 0, 0.1542], ["Cr", "18f", 0.0473, 0.8165, 0.6656], ["O", "6c", 0, 0, 0.2034], ["S", "6c", 0, 0, 0.3754], ["S", "6c", 0, 0, 0.4698], ["S", "18f", 0.0176, 0.2317, 0.1339], ["S", "18f", 0.0469, 0.8081, 0.2941], ["S", "18f", 0.0446, 0.8057, 0.0377]], "relaxed_in": "r²SCAN", "starting_structure": "a guess, made by putting other elements into another crystal's structure, and relaxing or resizing it with learned potentials"}, "values": {"conductivity_W_per_m_K": 1.0, "conductivity_by_axis_W_per_m_K": {"a": 1.1, "b": 1.1, "c": 0.93}, "isotopically_pure_conductivity_W_per_m_K": 1.0, "conductivity_in_100_nm_grains_W_per_m_K": 0.88, "conductivity_by_axis_within_one_100_nm_grain_W_per_m_K": {"a": 1.0, "b": 1.0, "c": 0.63}, "frequency_below_which_heat_is_carried_in_100_nm_grains_cm-1": {"50%": 41, "90%": 127}, "percent_of_heat_by_the_lowest_three_branches_in_100_nm_grains": 47, "lattice_thermal_diffusivity_mm2_per_s": 0.58, "isochoric_heat_capacity_MJ_per_m3_K": 1.79, "heat_carriers": {"median_free_path_nm": 13, "median_speed_km_per_s": 2.0, "median_lifetime_ps": 5.1, "percent_of_heat_capacity_that_carries_half_the_heat": 0.71}, "frequency_below_which_heat_is_carried_cm-1": {"50%": 36, "90%": 114}, "percent_of_heat_by_frequency_cm-1": {"0 to 20": 24, "20 to 40": 33, "40 to 60": 16, "60 to 80": 8, "80 to 100": 4, "100 to 120": 5, "120 to 140": 2, "140 to 160": 1, "160 to 180": 1, "over 180": 5}, "percent_of_heat_by_branch": {"1": 20, "2": 19, "3": 17, "4": 6, "5": 10, "6": 1, "7 to 117": 27}, "modes_that_carry_the_most_heat": [{"branch": 3, "at": "q = (0, 0, 1/3)", "equivalent_wavevectors": 2, "frequency_cm-1": 15, "speed_km_per_s": 4.6, "lifetime_ps": 110, "percent_of_heat": 8.8}, {"branch": 1, "at": "q = (1/5, 0, 1/3)", "equivalent_wavevectors": 6, "frequency_cm-1": 19, "speed_km_per_s": 2.7, "lifetime_ps": 18, "percent_of_heat": 4.7}, {"branch": 1, "at": "q = (0, 1/5, 1/3)", "equivalent_wavevectors": 6, "frequency_cm-1": 19, "speed_km_per_s": 2.6, "lifetime_ps": 20, "percent_of_heat": 4.6}, {"branch": 1, "at": "q = (1/5, 0, 0)", "equivalent_wavevectors": 6, "frequency_cm-1": 15, "speed_km_per_s": 1.8, "lifetime_ps": 22, "percent_of_heat": 2.9}, {"branch": 2, "at": "q = (0, 1/5, 2/3)", "equivalent_wavevectors": 6, "frequency_cm-1": 27, "speed_km_per_s": 2.4, "lifetime_ps": 15, "percent_of_heat": 2.4}, {"branch": 2, "at": "q = (1/5, 0, 2/3)", "equivalent_wavevectors": 6, "frequency_cm-1": 27, "speed_km_per_s": 2.5, "lifetime_ps": 14, "percent_of_heat": 2.4}, {"branch": 5, "at": "q = (0, 0, 2/3)", "equivalent_wavevectors": 2, "frequency_cm-1": 30, "speed_km_per_s": 4.4, "lifetime_ps": 25, "percent_of_heat": 2.3}, {"branch": 2, "at": "q = (1/5, 0, 0)", "equivalent_wavevectors": 6, "frequency_cm-1": 22, "speed_km_per_s": 2.0, "lifetime_ps": 11, "percent_of_heat": 1.8}], "heat_capacity_weighted_anharmonic_linewidth_percent_of_frequency": 2.6, "cubic_forces_at_classical_thermal_displacements_percent_of_harmonic": 19, "four_phonon_percent_of_heat_carrying_phonons_scattering": 11, "tunnelling_percent_of_conductivity": 27}, "ground_state": {"method": "r²SCAN", "program": "dft", "energy_above_hull_meV_per_atom": 53, "magnetic_order": "ferromagnetic", "kind_of_order_is_decided_in_this_method": false}, "notes_on_the_results": {"notes": ["The conductivity would be 9% higher without four-phonon scattering, and unchanged in the relaxation-time approximation.", "The grains' walls are taken to scatter every phonon. The conductivity in grains includes 0.29 W/(m K) of tunnelling, which was calculated again with the walls' scattering added to the modes' widths. The values by axis within one grain include tunnelling.", "Tunnelling isn't calculated again for the mean values without four-phonon scattering and with one isotope of each element, but is held at 0.29 W/(m K).", "By the fitted force constants, the lowest optical mode at Γ is 29 cm⁻¹, moving the atoms mostly perpendicular to c, with 40% of its kinetic energy on S (11% on S4 and 10% on S5), 34% on Sr and 25% on Cr (19% on Cr3); and the lowest mode of the waves that double the cell, at q = (0, 0, 3/2), is 20 cm⁻¹, moving the atoms mostly perpendicular to c, with 59% of its kinetic energy on Sr and 29% on S (19% on S3). Under 40 cm⁻¹ the fit can be off by tens of cm⁻¹, and can hide a weak instability. A mode can be low because its atoms are heavy, so these shares needn't show which atom is held most loosely.", "A separate calculation of its harmonic spectrum, by frozen waves, found no imaginary mode at its own wavevectors.", "The remaining notes are on the crystal's structure and ground state.", "The magnetic order is undecided, since the lowest states are too close to rank with confidence.", "The Cr ions lie on a symmetry axis and, by a rough count from the net moment, may have their d level partly filled. Uniform strains that split it led to no clearly lower state, but no run started from a Jahn–Teller distortion that alternates from ion to ion. So r²SCAN could have missed a gap that needs such a distortion, or an order of the orbitals or charges.", "The ground state's Fermi level lies about 0.3 eV below a gap of about 1.0 eV, with 5 holes between them for every 39 atoms."]}, "run_times": {"this_property": ["Drawing of randomly displaced supercells: 3 s on 4 vCPUs (AMD EPYC).", "r²SCAN single point, 50 runs (spin-polarised): from 2.1 min (117 atoms, 2×2×2 k-mesh) to 8.3 min (195 atoms, 2×2×2 k-mesh) on 16 vCPUs (AMD EPYC), summing to 4.1 h.", "r²SCAN single point, 2 runs (195 atoms, 18 k-points, spin-polarised): 8.4 min each on 32 vCPUs (AMD EPYC).", "phono3py and FourPhonon, phonon Boltzmann transport with three-phonon scattering and randomly sampled four-phonon processes, after a fit of force constants to given forces (39 atoms, 225 three-phonon q-points): 20 min on 16 vCPUs (AMD EPYC).", "Together these used 81 vCPU-hours."]}}